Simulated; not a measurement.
{"title": "A matched pair for the selective deposition of HfO₂: Hf(NMe₂)₄, with BuSH as the inhibitor, on W(110) and on chlorinated Si₃N₄", "precursor": "Hf(NMe₂)₄ [tetrakis(dimethylamido)hafnium]", "inhibitor": "BuSH [butanethiol]", "co-reactant": "H₂O [water]", "series": ["Selective deposition: Hf(NMe₂)₄ [tetrakis(dimethylamido)hafnium], after BuSH [butanethiol], on two surfaces. The first is bare W(110), and the second is each member in turn"], "method": "Plane-wave PAW DFT, on periodic slabs. Learned potentials quenched any glass and proposed the poses and paths, and r²SCAN+rVV10 refined the lowest, so it gives the structures, bond lengths and charges. The other functionals' energies are single points on those structures, with hybrids only where the slab has a gap. A lower pose or path may exist, and only a few sorts of first reaction were searched. On a layer those were up to three sorts at what is left of the surface, and one attack on the inhibitor.", "known_errors": "Such calculations failed our test of whether they predict a measured selectivity. A kinetic rule, which we fixed beforehand, turned their energies into a call of growth on one surface, on the other, or with no selectivity. It was right for 22 of 50 published cases (44%), where always saying “no selectivity” is right for 25. Of the 25 selective cases it got 6 and had 3 backwards, and it called 9 of the other 25 selective. Where all the functionals agreed it was right for 19 of 38. On 24 further cases it got 11, as does that same guess. This tests the slabs, the energies and that rule together, and says nothing of any one energy's accuracy. The simpler comparisons of rates that are given here weren't tested themselves, and neither they nor the methods' agreement should be read as a forecast of whether or where a film grows. Each surface is one small, ideal patch, which is taken to stay as it is. A rate is that of the most reactive site that was found, however scarce, so a face with few such sites can seem as reactive as one with many. Steps, grain boundaries, dirt, later reactions, the precursor's decomposition in the gas and the growth of nuclei are left out, so a ratio of first steps' rates isn't a film's selectivity. This method's transition states missed our check against measurements: r²SCAN+rVV10 put 18 of 19, mostly of small molecules on silicon and metals, lower against the gas than experiments do, and was off by 0.38 eV on average (76% of their mean size, or 3.7 decades in a rate at 250 °C), and rev-vdW-DF2 by 0.30 eV (59%). A second check judged r²SCAN+rVV10's mean errors by pass marks that we fixed beforehand. Its measurements are mostly of small molecules, and its desorptions mostly of weakly bound ones, near 200 K. The 55 free-energy barriers to desorption from metals were 22% off, mostly too high, which passes, but is no better than guessing one value for all (rev-vdW-DF2 was 30% off, mostly too low, and misses). Without Au and Ag r²SCAN+rVV10's error is 32%, which would miss. The 31 on bare oxides and graphite were 18% off, which passes (rev-vdW-DF2 was 29% off, and misses). The 20 prefactors of desorption were 1.5 decades off, mostly too high, which only just passes, but is no better than guessing one value for all. The 16 free-energy barriers to a first reaction on metals were 26% off, mostly too low, which misses (rev-vdW-DF2 was 26% off, mostly too low, and misses). The 14 free-energy barriers to a layer's decomposition on metals were 51% off, mostly too high, which misses, and is no better than guessing one value for all (rev-vdW-DF2 was 50% off, and misses). The worst was four times too high, in a perfect layer that left its fragments no free site, and 3 more layers gave no value. The 10 chances that a precursor reacts at a collision were 4.2 decades off, too high in 8, which misses, and is no better than guessing one value for all (rev-vdW-DF2 was 4.0 decades off, too high in 8, and misses). About half of those references are our estimates from the dose that saturates a face, whereas the calculation is for its best site. The 12 chances that H₂ or CH₄ reacts at a collision with a metal were 1.6 decades off, too high in 12, which passes (rev-vdW-DF2 was 1.0 decades off, too high in 10, and passes). The 43 full layers' densities were 27% off, which misses. On metals the outcome was right for 42 of 43 molecules that react on heating, and 18 of 27 that leave whole, which misses. Another 5 of its slowest cases hadn't ended. No rate was checked for a precursor of Mo, Ru or Hf, on a native oxide, or for any precursor on a layer.", "definitions": "Energies are electronic ones, in eV, with no zero-point term. A binding energy, a top and a reaction energy count from the surface and the molecule apart, and are negative where they lie lower. A reaction's top is its highest saddle, or what stands in for one, and its products may lie higher still. Its barrier is that top above the whole molecule's bound state, as it's given. No barrier was searched between that state and the gas or a path's start, so the desorption barrier is taken as the binding's size. A reaction's values are those of the site where its path was followed, and its product may lie lower at another. A table of the fastest reaction's rates takes each method's own fastest at each temperature. But on a layer each reaction's way in from the gas was followed too, and gives the top where it's the harder step. A layer's loss counts from the intact layer, with any co-reactant apart. It's that of one of the better-held molecules, so a weaker one may go sooner, and the last ones later. A method that has no value for it is given r²SCAN+rVV10's in the fates. Those and the uptakes are a freshly dosed layer's, before any co-reactant. A star marks what is bound to the surface, and ·H a molecule or ligand that has taken up a hydrogen.", "rates": {"about": "Rates are by transition-state theory, from each named method's energies on r²SCAN+rVV10's structures, with a value for each temperature. The spread is the range of the methods' logarithms. rev-vdW-DF2 and optB88-vdW are close kin, so their agreement shows little. Gases are ideal, with their translation, rigid rotation, symmetry number and spin. Calculated vibrations are r²SCAN+rVV10's harmonic ones, of the whole molecule and of the surface's light atoms that it engages. A small imaginary one counts as real, and any under 50 cm⁻¹ is raised to that. Estimated vibrations come from a rule of ours, which turns a gas's rigid motions into soft vibrations and is fitted to calculated ones, so their prefactors are only typical ones. On 919 calculated states, most of them outside that fit, it misses the free energy's thermal part by 12% on average (about 13-fold in a rate at 280 °C), and by far more with bulky ligands, so it's shifted to match a like calculated state where there is one. For a bulky precursor that is bonded or reacting on an insulator's layer, that shift instead comes from fits of ours to how tightly its structure is held, made on about 4,000 calculated states. With each face left out in turn, they miss those states' thermal part by 5% on average (about threefold in a rate at 250 °C). They're less sure in the most crowded states, and at a top that is no saddle. On a conductor's layer the same fits are used, and are less sure, since they were made on insulators. They're corrected there by half of their mean miss on the clean face, for that precursor or else for others. Every site is taken to cover 0.2 nm², to match the calculated one, to ignore its neighbours and to trap each molecule that strikes it while it's empty. Desorption follows from that by detailed balance. “At once” marks a constant over kT/h, about 10¹³ s⁻¹, where this theory fails and no spread is given. A reaction's rate is how fast an unreacted site is converted for good, if that were its only reaction. A product can fall back until its by-product leaves, or until a further step uses it up, which is assumed to take a second. Only the time that a site spends unreacted is counted, so a rate can exceed that step's. A reaction with no barrier, whose product lies below the bound molecule, is taken straight from the gas, with no wait as that molecule, so its rate is an upper limit. A layer's group that leaves as a molecule counts as lost only once it's in the gas. An H atom that splits off an arriving molecule on a metal is assumed not to return. The rate includes the wait for a molecule, so it can't exceed the collisions, and methods that all reach that limit may still differ on the barrier. Tunnelling, other conformers and a weakly bound molecule's free gliding are left out, so the spread isn't the whole error. These are single steps on an ideal face, and not rates of growth.", "celsius": [150, 250, 350], "pressures_Pa": {"precursor": 10, "inhibitor": 100, "co-reactant": 100}}, "surfaces": {"W(110)": {"is": "bare W(110)", "work_function_eV": {"r²SCAN+rVV10": 4.99}}, "chlorinated Si₃N₄": {"is": "β-Si₃N₄(0001) with 6.0 Cl and 6.0 NH per nm²", "note": "The crystal's own narrow channels run straight through the slab, to its held back. Its lowest empty level lies at its back.", "slab's_band_edges_from_the_vacuum_eV": {"r²SCAN+rVV10": {"highest_filled": -6.46, "lowest_empty": -1.82}, "HSE06-D3(BJ)": {"highest_filled": -7.08, "lowest_empty": -2.04}}}}, "precursor_on_the_clean_surfaces": {"W(110)": {"cell": "1.13 nm², 64 atoms before the gas, 3×3 k-points and 510 eV", "whole_molecule": {"held_by": "3 bonds between its Hf and the face's W and 3 bonds between its N and the face's W", "shortest_distances_Å": {"its Hf to the face's W": 2.97, "its N to the face's W": 2.3}, "its_most_stretched_bond": "Hf–N, by 7%", "bader_charge_of_the_bound_molecule_e": -0.37, "binding_energy_eV": {"r²SCAN+rVV10": -4.02, "rev-vdW-DF2": -3.41, "optB88-vdW": -3.36, "spread": "0.66 eV (16%)"}, "vibrations": "calculated", "desorption": {"log10_prefactor_per_second_at_250_C": 23.8, "log10_rate_constant_per_second": {"r²SCAN+rVV10": [-23.7, -14.6, -8.5], "rev-vdW-DF2": [-16.6, -8.8, -3.6], "optB88-vdW": [-15.9, -8.3, -3.2], "spread": [7.8, 6.3, 5.3]}}}, "fastest_reaction_by_r²SCAN+rVV10_at_250_C": {"equation": "Hf(NMe₂)₄ → C₈H₂₃HfN₄* + H*, by C–H scission", "sort": "scission of one of its C–H bonds", "lengths_at_its_top_Å": {"C–H, parting": 1.48}, "bader_charge_of_the_gas's_atoms_at_its_end_e": -1.24, "reaction_energy_eV": {"r²SCAN+rVV10": -4.89, "rev-vdW-DF2": -4.13, "optB88-vdW": -3.96, "spread": "0.93 eV (19%)"}, "vibrations": "calculated", "log10_prefactor_per_second_at_250_C": 13.2}, "other_reactions": [{"equation": "Hf(NMe₂)₄ → Hf(NMe₂)₃* + NMe₂*", "doubts": ["Some of these results are doubtful; see the notes after them."], "r²SCAN+rVV10": {"reaction_energy_eV": -4.24}, "notes_on_the_results": {"doubts": ["At 250 °C its product mostly falls back.", "One of its bonds parts where no saddle was located, so its saddle is that of another stage."]}}]}, "chlorinated Si₃N₄": {"cell": "1.50 nm², 141 atoms before the gas, 1×1 k-points and 510 eV", "whole_molecule": {"held_by": "no bond or hydrogen bond, going by distances", "shortest_distances_Å": {"its H to the face's Cl": 2.81}, "bader_charge_of_the_bound_molecule_e": 0.01, "binding_energy_eV": {"r²SCAN+rVV10": -0.61, "rev-vdW-DF2": -0.52, "optB88-vdW": -0.79, "HSE06-D3(BJ)": -0.69, "ωB97M-V": -0.69, "spread": "0.27 eV (44%)"}, "vibrations": "calculated", "desorption": {"log10_rate_constant_per_second": {"r²SCAN+rVV10": ["at once", "at once", "at once"], "rev-vdW-DF2": ["at once", "at once", "at once"], "optB88-vdW": [11.0, 12.6, "at once"], "HSE06-D3(BJ)": [12.2, "at once", "at once"], "ωB97M-V": [12.1, "at once", "at once"]}}}, "fastest_reaction_by_r²SCAN+rVV10_at_250_C": {"equation": "Cl* + Hf(NMe₂)₄ → NMe₂* + HfCl(NMe₂)₃", "sort": "a swap of its NMe₂ for the face's Cl", "lengths_at_its_top_Å": {"Cl–Si, parting": 2.32, "Hf–Cl, forming": 2.73, "N–Si, forming": 2.37}, "reaction_energy_with_the_by_product_in_the_gas_eV": {"r²SCAN+rVV10": -0.88, "rev-vdW-DF2": -0.76, "optB88-vdW": -0.81, "HSE06-D3(BJ)": -0.83, "ωB97M-V": -0.94, "spread": "0.18 eV (20%)"}, "desorption_barrier_of_the_by_product_eV": {"r²SCAN+rVV10": 0.56, "rev-vdW-DF2": 0.5, "optB88-vdW": 0.72, "HSE06-D3(BJ)": 0.66, "ωB97M-V": 0.64, "spread": "0.22 eV (39%)"}, "vibrations": "calculated", "log10_prefactor_per_second_at_250_C": 8.6}}}, "inhibitor_on_the_clean_surfaces": {"W(110)": {"cell": "1.13 nm², 64 atoms before the gas, 3×3 k-points and 510 eV", "whole_molecule": {"held_by": "2 bonds between its S and the face's W", "shortest_distances_Å": {"its S to the face's W": 2.42}, "bader_charge_of_the_bound_molecule_e": -0.22, "binding_energy_eV": {"r²SCAN+rVV10": -2.16, "rev-vdW-DF2": -1.87, "optB88-vdW": -1.83, "spread": "0.33 eV (15%)"}, "vibrations": "calculated", "desorption": {"log10_prefactor_per_second_at_250_C": 18.3, "log10_rate_constant_per_second": {"r²SCAN+rVV10": [-6.5, -1.8, 1.4], "rev-vdW-DF2": [-3.0, 1.1, 3.8], "optB88-vdW": [-2.5, 1.5, 4.2], "spread": [4.0, 3.3, 2.8]}}}, "fastest_reaction_by_r²SCAN+rVV10_at_250_C": {"equation": "BuSH → SBu* + H*, by S–H scission", "doubts": ["Some of these results are doubtful; see the notes after them."], "sort": "scission of its S–H bond", "bader_charge_of_the_gas's_atoms_at_its_end_e": -1.09, "reaction_energy_eV": {"r²SCAN+rVV10": -3.86, "rev-vdW-DF2": -3.41, "optB88-vdW": -3.32, "spread": "0.54 eV (14%)"}, "vibrations": "calculated", "notes_on_the_results": {"doubts": ["No barrier was found on the path to its product, so its rate is an upper limit."]}}, "other_reactions": [{"equation": "BuSH → C₄H₉* + S* + H*, in which further bonds part too", "doubts": ["Some of these results are doubtful; see the notes after them."], "r²SCAN+rVV10": {"reaction_energy_eV": -5.55}, "notes_on_the_results": {"doubts": ["Bonds other than its own changed too, and the energies include that.", "A path with a saddle 0.62 eV lower was passed over, for its poorer product or its other stages.", "Its reaction energy is that of a lower form of the product, to which no way was calculated."]}}]}, "chlorinated Si₃N₄": {"cell": "1.50 nm², 141 atoms before the gas, 1×1 k-points and 510 eV", "whole_molecule": {"held_by": "no bond or hydrogen bond, going by distances", "shortest_distances_Å": {"its H to the face's Cl": 2.8}, "bader_charge_of_the_bound_molecule_e": 0.0, "binding_energy_eV": {"r²SCAN+rVV10": -0.37, "rev-vdW-DF2": -0.35, "optB88-vdW": -0.49, "HSE06-D3(BJ)": -0.43, "ωB97M-V": -0.42, "spread": "0.14 eV (38%)"}, "vibrations": "calculated", "desorption": {"log10_rate_constant_per_second": {"r²SCAN+rVV10": ["at once", "at once", "at once"], "rev-vdW-DF2": ["at once", "at once", "at once"], "optB88-vdW": [11.9, 12.8, "at once"], "HSE06-D3(BJ)": [12.6, "at once", "at once"], "ωB97M-V": [12.7, "at once", "at once"]}}}, "fastest_reaction_by_r²SCAN+rVV10_at_250_C": {"equation": "Cl* + BuSH → SBu* + HCl", "sort": "condensation of its S–H with the face's Cl", "lengths_at_its_top_Å": {"Cl–Si, parting": 3.03, "H–S, parting": 1.35, "H–Cl, forming": 2.5, "S–Si, forming": 2.57}, "reaction_energy_with_the_by_product_in_the_gas_eV": {"r²SCAN+rVV10": 0.26, "rev-vdW-DF2": 0.22, "optB88-vdW": 0.15, "HSE06-D3(BJ)": 0.15, "ωB97M-V": 0.21, "spread": "0.11 eV (42%)"}, "desorption_barrier_of_the_by_product_eV": {"r²SCAN+rVV10": 0.23, "rev-vdW-DF2": 0.21, "optB88-vdW": 0.27, "HSE06-D3(BJ)": 0.24, "ωB97M-V": 0.21, "spread": "0.06 eV (26%)"}, "vibrations": "calculated", "log10_prefactor_per_second_at_250_C": 10.8}}}, "inhibitor_layers": {"W(110)": {"form": "a layer of C₄H₉S from BuSH, held by S–W bonds (BuSH → C₄H₉S* + ½ H₂)", "molecules_in_the_cell": 9, "molecules_per_nm2": 6.1, "height_Å": 8.1, "bonds_to_the_face": {"S–W": {"for_each_molecule": 2.9, "mean_Å": 2.48}}, "share_of_the_face_hidden_from_above": 0.99, "widest_opening_from_above_Å": 0.4, "widest_opening_with_one_missing_Å": 3.0, "energy_of_adding_the_first_eV": {"r²SCAN+rVV10": -2.84, "rev-vdW-DF2": -2.58, "optB88-vdW": -2.56, "spread": "0.28 eV (10%)"}, "loss_by_heat": {"equation": "C₄H₉S* → C₄H₉* + S*", "doubts": ["Some of these results are doubtful; see the notes after them."], "vibrations": "calculated and estimated", "notes_on_the_results": {"doubts": ["By r²SCAN+rVV10 at 250 °C its product mostly falls back, so its rate of crossing is an upper limit on its decomposing by this path.", "In C₄H₉S* → C₄H₉* + S* nothing was followed to the gas. Its products were reached by no joined path, and may still lie far above their lowest places. So the molecule may decompose nearly as fast as it crosses that top.", "Its reaction energy is that of a lower form of the product, to which no way was calculated.", "The layer is crowded, in that its weakest molecule gains 0.6 eV less than a lone one in r²SCAN+rVV10. Any one molecule's loss can relieve that, so a fast loss may only thin the layer."]}}, "loss_by_H₂O": {"equation": "C₄H₉S* + H₂O → BuSH + OH*", "doubts": ["Some of these results are doubtful; see the notes after them."], "note": "In r²SCAN+rVV10 its top is crossed far faster than this, and the rate is set by the escape of what leaves.", "vibrations": "calculated", "notes_on_the_results": {"doubts": ["This is of H₂O's binding. The face has rearranged under the bound molecule, in that 1 of its W–S bonds parted. The binding includes that, and no barrier to it was searched for.", "The layer is crowded, in that its weakest molecule gains 0.6 eV less than a lone one in r²SCAN+rVV10. Any one molecule's loss can relieve that, so a fast loss may only thin the layer."]}}}, "chlorinated Si₃N₄": {"no_layer": "No layer was built, since by r²SCAN+rVV10 the whole molecule leaves within a second even at 100 °C, and no reaction that was found would leave a lasting product within an hour at 1 kPa and up to 400 °C."}}, "precursor_on_a_full_layer": {"W(110)": {"note": "These take the layer as given, though r²SCAN+rVV10 doesn't show it to stay at 150 or 250 or 350 °C.", "cell": "1.48 nm², with 210 atoms in the slab and its layer, 2×2 k-points and a cutoff of 510 eV", "whole_molecule": {"held_by": "no bond or hydrogen bond, going by distances", "shortest_distances_Å": {"its H to an inhibitor's H": 2.23}, "height_of_its_Hf_above_the_undisturbed_layer's_highest_heavy_atom_Å": 4.3, "bader_charge_of_the_bound_molecule_e": 0.01, "binding_energy_eV": {"r²SCAN+rVV10": -0.49, "rev-vdW-DF2": -0.42, "optB88-vdW": -0.67, "spread": "0.25 eV (51%)"}, "vibrations": "estimated", "desorption": {"log10_rate_constant_per_second": {"r²SCAN+rVV10": ["at once", "at once", "at once"], "rev-vdW-DF2": ["at once", "at once", "at once"], "optB88-vdW": [12.4, "at once", "at once"]}}}}}, "precursor_on_a_layer_with_one_molecule_missing": {"W(110)": {"note": "These take the layer as given, though r²SCAN+rVV10 doesn't show it to stay at 150 or 250 or 350 °C.", "cell": "1.48 nm², with 196 atoms in the slab and its layer, 2×2 k-points and a cutoff of 510 eV", "whole_molecule": {"held_by": "no bond or hydrogen bond, going by distances", "shortest_distances_Å": {"its N to an inhibitor's H": 2.6}, "height_of_its_Hf_above_the_undisturbed_layer's_highest_heavy_atom_Å": 3.1, "bader_charge_of_the_bound_molecule_e": 0.01, "binding_energy_eV": {"r²SCAN+rVV10": -0.66, "rev-vdW-DF2": -0.57, "optB88-vdW": -0.87, "spread": "0.30 eV (45%)"}, "vibrations": "estimated", "desorption": {"log10_rate_constant_per_second": {"r²SCAN+rVV10": [12.6, "at once", "at once"], "rev-vdW-DF2": ["at once", "at once", "at once"], "optB88-vdW": [10.1, 11.8, 13.0]}}}, "fastest_reaction_by_r²SCAN+rVV10_at_250_C": {"equation": "Hf(NMe₂)₄ → C₈H₂₃HfN₄* + H*, by C–H scission", "doubts": ["Its way in between the inhibitors wasn't followed all the way from the gas, and may have a higher point.", "Some of these results are doubtful; see the notes after them."], "sort": "scission of one of its C–H bonds", "lengths_at_its_top_Å": {"C–H, parting": 1.94}, "reaction_energy_eV": {"r²SCAN+rVV10": 0.34, "rev-vdW-DF2": 0.52, "optB88-vdW": 0.22, "spread": "0.30 eV (88%)"}, "vibrations": "estimated", "log10_prefactor_per_second_at_250_C": 8.5, "notes_on_the_results": {"doubts": ["Its saddle wasn't followed down to the reactants and the products.", "Its product has a HfC₈H₂₃N₄ with no bond to the face or the layer. Whether that would stay wasn't calculated.", "The search met a form of the layer that lies 0.20 eV below the one that it was given, and its energies count from that."]}}, "notes_on_the_results": {"doubts": ["The search met a form of the layer that lies 0.20 eV below the one that it was given, and its energies count from that."]}}}, "comparison": {"about": "These are calculated steps on ideal slabs, and no forecast of whether or where a film grows, even where the methods agree. A rule that we built on such steps called 22 of 50 published cases of selective deposition rightly (44%), where always saying “no selectivity” gets 25. What follows comes from the same states as the rates above. The precursor's uptake is how often an empty site gains it for at least a second. Where the bound molecule stays that long, every collision is assumed to count, less any that a calculated saddle before that state turns back. Otherwise it's the collisions times the chance of its likeliest reaction that leaves its central atom there. It has a range where a product can fall back or carry that atom off, or where the whole molecule, if it ignored its neighbours, would fill most sites but leaves within a second, as the further step that uses that state up takes a second or no time. Where r²SCAN+rVV10 has a by-product leave within that second, its calculated exit is the further step, and gives no range. By our own criterion the inhibitor stays where a lone molecule takes the layer's form within 100 s at 100 Pa, and then can't return to the gas within a second. A form that loses an H to a metal, or an acidic one to a bare metallic nitride's N or a metal's adsorbed O (whose hop to the metal is assumed), stays instead unless it's over 0.2 eV uphill in free energy, with that H adsorbed or gone as H₂ at 0.1 Pa, and always where we lack the H's energy. The layer is then taken to be complete, unless heat removes one of its molecules, or takes one over the top of a scission on a metal (other than a β hydrogen's), within a second, which may only thin it, and the precursor then has no rate. Nor has it where a form that wouldn't last crosses such a top, or loses one of two fragments other than H, sooner than it returns to the gas. Otherwise, where no form stays the surface is taken to be clean, though a few molecules may still break there, and where only another form does, whose layer wasn't calculated, the precursor has no rate. A layer is full by our own cut-off on what a further molecule gains, and a missing molecule's site is as it was before the inhibitor came. Further bonds, cross-links and reactions of a molecule's leftover ligands are left out, and only a few sorts of loss were searched. A form that has given off a by-product is assumed not to return, though on a hydroxylated oxide it might, by taking a neighbouring OH's proton.", "the_inhibitor's_fate": {"W(110)": {"r²SCAN+rVV10": ["thins or decomposes", "thins or decomposes", "thins or decomposes"], "rev-vdW-DF2": ["thins or decomposes", "thins or decomposes", "thins or decomposes"], "optB88-vdW": ["thins or decomposes", "thins or decomposes", "thins or decomposes"]}, "chlorinated Si₃N₄": {"r²SCAN+rVV10": ["reacts too slowly to stay", "reacts too slowly to stay", "reacts too slowly to stay"], "rev-vdW-DF2": ["reacts too slowly to stay", "reacts too slowly to stay", "reacts too slowly to stay"], "optB88-vdW": ["reacts too slowly to stay", "reacts too slowly to stay", "reacts too slowly to stay"], "HSE06-D3(BJ)": ["reacts too slowly to stay", "reacts too slowly to stay", "reacts too slowly to stay"], "ωB97M-V": ["reacts too slowly to stay", "reacts too slowly to stay", "reacts too slowly to stay"]}}, "at_250_C": {"without the inhibitor": "By r²SCAN+rVV10, on W(110) the precursor binds by 4.0 eV and stays, and is assumed to be taken up at every collision, which is an upper limit, as any barrier on its way in is left out. On chlorinated Si₃N₄ the precursor soon desorbs, and has no reaction, as far as our few DFT runs show, that leaves its central atom there."}}, "run_times": {"about": "Measured hours of all the calculations that this pair draws on, most of which other records share. A card is a GPU.", "programs": ["dft", "dft", "PET-MAD-S 1.6.0", "dft-python", "simple-dftd3 1.7"], "r²SCAN+rVV10": {"core_hours": 1643.79}, "rev-vdW-DF2": {"core_hours": 231.01}, "optB88-vdW": {"core_hours": 252.89}, "HSE06-D3(BJ)": {"core_hours": 25.96}, "ωB97M-V": {"core_hours": 68.42, "card_hours": 0.01}, "searches, and other runs": {"core_hours": 739.64, "card_hours": 0.25}}}